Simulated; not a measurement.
{"formula": "RbAg2SbS4", "space_group": "P3_221", "property": "the gap and the moments in a hybrid functional", "method": {"name": "a hybrid functional, starting from the crystal as relaxed in r²SCAN+rVV10", "program": "dft", "settings": {"hybrid": "PBE0"}, "run_in": "PBE0", "as_run": ["The DFT code calculated the crystal as relaxed in r²SCAN+rVV10, with no atom moved, in PBE0, which has 25% exact exchange at every range, with the rest of exchange and correlation from PBE."], "in_general": "Bands and any moments are made self-consistent in the hybrid from the ground state's magnetic order, with atoms held and without spin–orbit coupling. The less a crystal screens, the more exact exchange it needs. In our tests against 125 nonmagnetic solids' measured gaps, HSE06 was mostly nearer where PBE0 gave under 5 eV, which averaged 0.5 too wide. PBE0 was nearer above. Beyond 6.5 eV both fell short. The DFT code gives the levels and the moments, and our own scripts find the band edges among them."}, "notes": ["The DFT code calculated the crystal as relaxed in r²SCAN+rVV10, with no atom moved, in PBE0, which has 25% exact exchange at every range, with the rest of exchange and correlation from PBE."], "values": {"band_gap_by_PBE0_in_eV": 2.38}, "structure": {"cell": {"a": 6.617, "c": 16.616}, "sites": [["Rb", "3a", 0.4462, 0, "2/3"], ["Ag", "6c", 0.0952, 0.3912, 0.5719], ["Sb", "3b", 0.2795, 0, "1/6"], ["S", "6c", 0.0189, 0.4969, 0.948], ["S", "6c", 0.0948, 0.7605, 0.5071]], "relaxed_in": "r²SCAN+rVV10", "starting_structure": "a measured one from the Crystallography Open Database"}, "notes_on_the_results": {"notes": ["Band gap (PBE0): 2.38 eV, indirect, from A to Γ. At their nearest, the two edges' k-points lie 0.19 Å⁻¹ apart. The least direct gap is 2.51 eV, at a point near k = (0, 0, 0.09). r²SCAN+rVV10's own gap is 1.03 eV, and its least direct gap is 1.15 eV. Here k is in the reciprocal axes of the conventional cell."]}, "run_times": {"this_calculation": ["PBE0 single point with band energies (24 atoms, 36 k-points, bands at 4 k-points): 2.2 min on 32 vCPUs (Intel Xeon)."]}}